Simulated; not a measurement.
{"formula": "CsAgBr2", "space_group": "P4/nmm", "property": "phonon spectrum", "method": {"name": "harmonic phonons by finite displacements in r²SCAN+rVV10", "program": "The DFT code for the forces and phonopy 4.13 for the interpolation, with our own scripts for the force constants and sums", "known_error": "In our tests of r²SCAN on insulators without moments, the highest optical frequency at Γ, without any longitudinal shift, was typically 1.3% from the measured one (91 crystals) and the entropy at 298 K 1.2% (62), with nine in ten within about 6 and 4%, but one soft polar mode was 30% too low."}, "notes": ["The force constants are from frozen waves at 8 distinct wavevectors, on a superlattice that is at least 14 Å across.", "The LO–TO splitting is from Born charges and ε∞ found by perturbation theory with r²SCAN.", "The optical frequencies at Γ are without the shift of the longitudinal modes.", "The sums over the modes are given whether or not the crystal survives to each temperature, and leave out anharmonicity and thermal expansion.", "An instability between the calculated wavevectors could be missed, as could a weak one to a uniform strain.", "The Debye temperature is that of a Debye spectrum with the same mean frequency, and can lie far from the usual one, which rests on the sound waves.", "The dispersion's lines are in the reciprocal axes of the conventional cell, and run from Γ up to the wave that doubles the primitive cell. A point with * is interpolated, which is least sure for the lowest branches, and can make a real mode imaginary. At ζ = 0 the longitudinal modes have their shift for that direction.", "The remaining notes are on the crystal's structure and ground state.", "r²SCAN+rVV10 puts Cu's and Ag's filled d levels too high, so such a compound's gap is typically 1 to 2 eV too narrow, and can close."], "structure": {"origin_choice": 2, "cell": {"a": 5.232, "c": 10.114}, "sites": [["Cs", "2c", 0.25, 0.25, 0.2875], ["Ag", "2c", 0.25, 0.25, 0.8975], ["Br", "2a", 0.75, 0.25, 0], ["Br", "2c", 0.25, 0.25, 0.6391]], "relaxed_in": "r²SCAN+rVV10", "starting_structure": "a calculated one from the Materials Project"}, "values": {"has_imaginary_modes": false, "highest_frequency_cm-1": 171, "optical_frequencies_at_gamma_cm-1": [25, 25, 31, 31, 48, 48, 52, 54, 58, 58, 60, 60, 65, 74, 98, 104, 104, 147, 147, 156, 165], "highest_longitudinal_frequency_at_gamma_cm-1": 171, "frequencies_at_zone_boundary_cm-1": {"Z": [10, 10, 22, 22, 32, 32, 40, 48, 48, 52, 52, 59, 59, 60, 60, 61, 73, 104, 104, 105, 147, 147, 165, 171], "M": [26, 26, 30, 30, 37, 37, 40, 40, 42, 42, 57, 57, 60, 60, 65, 65, 88, 88, 93, 93, 154, 154, 160, 160], "A": [30, 30, 30, 30, 35, 35, 41, 41, 46, 46, 58, 58, 58, 58, 61, 61, 88, 88, 93, 93, 154, 154, 160, 160], "X": [30, 30, 41, 41, 44, 44, 49, 49, 50, 50, 54, 54, 62, 62, 74, 74, 90, 90, 128, 128, 128, 128, 158, 158], "R": [35, 35, 42, 42, 44, 44, 48, 48, 49, 49, 57, 57, 63, 63, 67, 67, 90, 90, 128, 128, 128, 128, 159, 159]}, "dispersion_cm-1": {"(ζ, 0, 0)": {"ζ = 0": [0, 0, 0, 25, 25, 31, 31, 48, 48, 52, 54, 58, 60, 60, 65, 73, 74, 98, 104, 128, 147, 147, 156, 165], "ζ = 1/8*": [7, 13, 18, 27, 30, 33, 34, 47, 51, 52, 54, 57, 60, 60, 66, 73, 74, 97, 106, 127, 146, 146, 156, 164], "ζ = 1/4*": [15, 25, 32, 33, 37, 38, 40, 47, 51, 55, 55, 57, 59, 59, 68, 74, 77, 96, 111, 126, 141, 143, 156, 162], "ζ = 3/8*": [23, 34, 35, 39, 41, 45, 46, 49, 51, 52, 53, 56, 58, 65, 72, 74, 82, 94, 119, 126, 134, 137, 157, 160], "ζ = 1/2": [30, 30, 41, 41, 44, 44, 49, 49, 50, 50, 54, 54, 62, 62, 74, 74, 90, 90, 128, 128, 128, 128, 158, 158]}, "(ζ, ζ, 0)": {"ζ = 0": [0, 0, 0, 25, 25, 31, 31, 48, 48, 52, 54, 58, 60, 60, 65, 73, 74, 98, 104, 128, 147, 147, 156, 165], "ζ = 1/8*": [6, 10, 28, 29, 31, 35, 39, 48, 52, 53, 53, 58, 60, 61, 66, 71, 75, 97, 101, 132, 139, 149, 156, 164], "ζ = 1/4": [11, 21, 33, 34, 44, 45, 46, 47, 52, 52, 57, 58, 60, 64, 66, 67, 80, 95, 95, 115, 142, 152, 157, 161], "ζ = 3/8*": [17, 27, 35, 39, 39, 41, 42, 44, 48, 55, 57, 57, 59, 62, 64, 65, 86, 88, 93, 93, 152, 153, 159, 160], "ζ = 1/2": [26, 26, 30, 30, 37, 37, 40, 40, 42, 42, 57, 57, 60, 60, 65, 65, 88, 88, 93, 93, 154, 154, 160, 160]}, "(0, 0, ζ)": {"ζ = 0": [0, 0, 0, 25, 25, 31, 31, 48, 48, 52, 54, 58, 58, 60, 60, 74, 75, 102, 104, 104, 147, 147, 165, 170], "ζ = 1/8*": [3, 3, 12, 25, 25, 31, 31, 48, 48, 52, 55, 58, 58, 60, 60, 71, 76, 103, 104, 104, 147, 147, 165, 171], "ζ = 1/4*": [7, 7, 24, 24, 24, 31, 31, 48, 48, 52, 56, 59, 59, 60, 60, 65, 75, 104, 104, 104, 147, 147, 165, 171], "ζ = 3/8*": [9, 9, 22, 22, 32, 32, 34, 47, 47, 52, 56, 59, 59, 60, 60, 60, 74, 104, 104, 104, 147, 147, 165, 171], "ζ = 1/2": [10, 10, 22, 22, 32, 32, 40, 48, 48, 52, 52, 59, 59, 60, 60, 61, 73, 104, 104, 105, 147, 147, 165, 171]}}, "density_of_states": {"bin_width_cm-1": 10, "percent_of_modes": [0, 2, 6, 10, 16, 18, 12, 4, 3, 6, 3, 1, 2, 2, 4, 8, 3, 0]}, "mean_frequency_cm-1": 73, "mean_frequency_by_element_cm-1": {"Cs": 50, "Ag": 74, "Br": 85}, "debye_temperature_of_the_mean_frequency_K": 141, "widest_gap_cm-1": 0, "zero_point_energy_meV_per_atom": 13.7, "vibrational_free_energy_meV_per_atom": {"50 K": 11, "100 K": -1, "200 K": -40, "298 K": -92, "600 K": -294, "1000 K": -622}, "vibrational_entropy_J_per_K_mol_atoms": {"50 K": 15.0, "100 K": 28.9, "200 K": 45.2, "298 K": 54.9, "600 K": 72.2, "1000 K": 84.9}, "isochoric_heat_capacity_J_per_K_mol_atoms": {"50 K": 17.4, "100 K": 22.3, "200 K": 24.2, "298 K": 24.6, "600 K": 24.9, "1000 K": 24.9}, "isochoric_specific_heat_at_298_K_J_per_g_K": 0.246, "mean_on_site_force_constant_N_per_m": {"Cs": 21, "Ag": 45, "Br": 44}, "rms_displacement_along_one_axis_at_298_K_Å": {"Cs": 0.189, "Ag": 0.194, "Br": 0.202}, "rms_displacement_along_one_axis_at_0_K_Å": {"Cs": 0.054, "Ag": 0.054, "Br": 0.06}, "rms_displacement_by_axis_at_298_K_Å": {"Cs": {"c": 0.165, "perpendicular to c": 0.2}, "Ag": {"c": 0.166, "perpendicular to c": 0.206}, "Br": {"c": 0.193, "perpendicular to c": 0.206}}}, "ground_state": {"method": "r²SCAN+rVV10", "program": "dft", "energy_above_hull_meV_per_atom": 0, "magnetic_order": "none"}, "notes_on_the_results": {"notes": ["The zone's boundary is listed only where a wave doubles the cell. The softest mode there has 38% of its kinetic energy on Br, 32% on Ag and 30% on Cs, and moves the atoms mostly perpendicular to c.", "The spectrum has no gap wider than 6 cm⁻¹."]}, "run_times": {"this_property": ["r²SCAN+rVV10 single point (8 atoms, 128 k-points): 12 s on 4 vCPUs (AMD EPYC).", "r²SCAN+rVV10 single point, 32 runs: from 8 s (8 atoms, 128 k-points) to 41 s (32 atoms, 32 k-points) on 16 vCPUs (AMD EPYC), summing to 9.6 min.", "r²SCAN DFPT permittivity and Born charges with their ground state (8 atoms, 75 k-points, further k-points of its own for the field's response): 11 s on 16 vCPUs (AMD EPYC).", "phonopy, phonon spectrum and thermal properties from given force constants (8 atoms): 2 s on 4 vCPUs (AMD EPYC).", "phonopy, phonon density of states from given force constants (8 atoms): 1 s on 4 vCPUs (AMD EPYC).", "phonopy, phonon dispersion from given force constants (8 atoms): 1 s on 4 vCPUs (AMD EPYC).", "Together these used 2.6 vCPU-hours."]}}